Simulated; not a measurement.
{"formula": "AgPbAsS3", "space_group": "P2_1/c", "property": "point defect", "of": {"defect": "N on S's site", "site": ["S", "4e", 0.381, 0.7159, 0.6434]}, "method": {"name": "r²SCAN supercell at one k-point, searched from several starting structures in PBEsol, corrected for its size, and set against HSE06's band edges", "program": "VASP 6.6.1, with our DFT code for the band edges and the permittivity, and pydefect 0.10.1 for the correction", "known_error": "Twenty-four acceptors' levels were 0.26 eV from measured ones on average, and mostly too deep; formation energies were 0.5 eV off for Schottky and Frenkel pairs, nearly all in halides, and a like calculation of neutral oxygen vacancies was 0.8 eV off."}, "notes": ["Charges from +1 to −1 were calculated, in a supercell of 48 atoms whose images lie 9.6 Å apart. There, at one mean-value k-point, away from Γ, VASP relaxed twelve defect structures with PBEsol, and then, with r²SCAN, the best at each charge that the defect held. A relaxation stops, often at its first step in the second functional, once it is predicted to gain under 4 meV more in the first or 8 meV in the second, and that gain is counted. One that runs out of steps may have up to 50 meV left. The size correction (after Kumagai and Oba) uses a static permittivity of 19 to 32 by axis. Of three sites it is on the one that is lowest at a charge of −1, by 0.02 and 0.59 eV in PBEsol. Its other charges were started only there, and on another site its levels may differ.", "N₂ is taken as no richer than at 1000 K and 1 bar, and all else is at 0 K.", "The remaining notes are on the crystal's structure and ground state.", "r²SCAN puts Cu's and Ag's filled d levels too high, so such a compound's gap is typically 0.6 to 1.1 eV too narrow, and can close.", "With spin–orbit coupling a gap in r²SCAN is usually too narrow, so it needn't be nearer the real one than the gap without."], "caution": "Some of these results are doubtful; see the notes after them.", "values": {"host_band_gap_eV": 2.09, "stable_charges": [1, 0, -1], "transition_levels": [{"charges": "+1/0", "above_valence_band_eV": 0.22, "below_conduction_band_eV": 1.87}, {"charges": "0/-1", "above_valence_band_eV": 0.42, "below_conduction_band_eV": 1.66}], "formation_energy_with_fermi_level_at_valence_band_top_eV": {"+1": 3.12, "0": 3.34, "-1": 3.76}, "formation_energy_with_fermi_level_in_mid_gap_eV": 2.72, "growth_for_these_energies": {"favours_the_defect": "most", "chemical_potentials_from_elements_at_0_K_eV": {"N": -1.03, "S": -0.33}, "in_equilibrium_with": ["N₂ gas at 1000 K and 1 bar", "solid As₄S₄ from the Materials Project", "solid PbS from the Materials Project", "solid Ag₂AsS₂ from the Materials Project"]}, "unpaired_electrons": {"+1": 0, "0": 1, "-1": 0}}, "structure": {"cell": {"a": 6.045, "b": 12.667, "c": 7.417, "beta": 90.12}, "sites": [["Ag", "4e", 0.1931, 0.2367, 0.3909], ["Pb", "4e", 0.2581, 0.5877, 0.3393], ["As", "4e", 0.2729, 0.5937, 0.8488], ["S", "4e", 0.0958, 0.1277, 0.6556], ["S", "4e", 0.2794, 0.0497, 0.1636], ["S", "4e", 0.381, 0.7159, 0.6434]], "relaxed_in": "r²SCAN", "starting_structure": "a measured one from the Crystallography Open Database"}, "ground_state": {"method": "r²SCAN", "program": "our DFT code", "energy_above_hull_meV_per_atom": 0, "magnetic_order": "none"}, "notes_on_the_results": {"notes": ["Aligned by the mean electrostatic potential, HSE06's valence-band top lies 0.37 eV below r²SCAN's, and its conduction-band bottom 0.14 eV above r²SCAN's, whose gap is 1.58 eV with the supercell's settings. These values leave out spin–orbit coupling, which narrows the ground state's gap by 0.20 eV. Unless it is said below, a deep level stays put while those edges move, so its depth changes by that edge's shift.", "At a charge of −1, it has 1 As at 1.82 Å, 2 Pb at 2.38 Å and 1 Ag at 2.39 Å, where S had 1 As at 2.27 Å, 1 Ag at 2.66 Å and 2 Pb at 2.88 to 2.98 Å, and lies 0.3 Å off the site. At a charge of 0, with one unpaired electron, it has 1 As at 1.82 Å, 1 Ag at 2.29 Å and 2 Pb at 2.44 Å, where S had 1 As at 2.27 Å, 1 Ag at 2.66 Å and 2 Pb at 2.88 to 2.98 Å, and lies 0.3 Å off the site. At a charge of +1, it has 1 As at 1.85 Å, 1 Ag at 2.15 Å and 2 Pb at 2.50 to 2.72 Å, where S had 1 As at 2.27 Å, 1 Ag at 2.66 Å and 2 Pb at 2.88 to 2.98 Å (of which 1 Ag is now 4.25 Å away), and lies 1.2 Å off the site.", "The following capture's numbers are only for information, and aren't settled, since its level may in truth be shallow. At a charge of 0 the defect can capture an electron from the conduction-band bottom, which frees 1.66 eV. The atoms then move, by 4.7 amu^½ Å in mass-weighted distance, and give 0.27 eV to phonons, so the emission peaks at 1.40 eV. Of that relaxation, 0.13 eV is the correction for the cell's size, mostly for the ions' polarisation beyond it. The motion and its forces are only those within the cell. By the forces that set off that motion, the phonons' mean energy is 24 meV, and so the Huang–Rhys factor is 11. That makes the band 0.19 eV wide at half its height in the cold, and 0.29 eV at 300 K. The two states' parabolas cross 1.8 eV up, which is the classical barrier to capture without light. Any error in HSE06's gap passes into these energies.", "The level (+1/0) lies inside r²SCAN's own valence band, and would leave the gap if it moved with that edge to HSE06's. The depth of the level (0/−1) is nearly all the valence-band top's move to HSE06's and the size correction, so it may in truth be shallow. The charge 0 is stable by only 0.10 eV, which is within this method's error, so it may not be stable at all. Only the nearest neighbours are listed, so longer bonds may be left out.", "The remaining notes are on the crystal's structure and ground state.", "The ground state's band edges weren't searched for again with spin–orbit coupling, so its gap with that may be too wide."]}, "run_times": {"this_property": ["Our DFT code, r²SCAN single point (24 atoms, 18 k-points): 18 s on 4 vCPUs (Intel Xeon).", "Our DFT code, HSE06 single point with band energies (24 atoms, 18 k-points, bands at 3 k-points): 1.7 min on 32 vCPUs (Intel Xeon).", "Our DFT code, r²SCAN single point with band energies (24 atoms, 32 k-points, bands at 4 k-points): 9 s on 16 vCPUs (Intel Xeon).", "Our DFT code, r²SCAN DFPT Γ-point phonons, permittivity and Born charges with their ground state (24 atoms, 36 k-points, further k-points of its own for the field's response): 3.0 min on 16 vCPUs (Intel Xeon).", "pydefect, finite-size charge corrections, 20 runs: 2 to 5 s each on 4 vCPUs, summing to 63 s.", "Its runs, timed or not, include those on the perfect crystal, and any on an element, but not those behind its hull of competing phases."]}}